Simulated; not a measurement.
{"fragment": "CH2CHC", "formula": "C3H3", "face": "Al₃Sc(111)", "about": "Part of a network of reactions for the thermal atomic layer deposition of Al3Sc on itself. The slab was cut from the crystal at rev-vdW-DF2's lattice (a = 4.094 Å), and is 7.3 Å thick, with its lowest 50% of atoms held and Al and Sc outermost. In rev-vdW-DF2 it had the lowest surface energy of 9 endings of 5 low-index faces that aren't polar, each in its smallest cell, at chemical potentials midway between those of the film's equilibria with its two neighbouring solids. In rev-vdW-DF2's tests of this slab with Cl, CO and an adatom, a finer k-mesh than the energies' moved an energy of adsorption by up to 0.03 eV (2.3%), a wider cell (where the site was the same) by 0.04 eV (2.8%), and more held layers by 0.11 eV (7.6%), where the percentages are of those energies' mean size.", "method": "Plane-wave PAW DFT. rev-vdW-DF2 made the structures and vibrations, from starts that learned potentials proposed, and r²SCAN+rVV10, optB88-vdW and RPBE are single points on those structures. optB88-vdW is close kin to rev-vdW-DF2, so their agreement shows little, and RPBE has no dispersion, so it binds large fragments too weakly. A star marks what is adsorbed. Each fragment is alone in its cell on a clean face, where a film that grows is crowded and rough. Energies are electronic, with no zero-point energy unless they say so. The slab is Al48Sc16, with its lowest 32 atoms held, in a cell of 1.16 nm² by 22.5 Å, with a dipole correction. Its k-mesh is 2×2 shifted for structures and 3×3 shifted for energies, which are extrapolated from a Gaussian smearing of 0.2 eV. Each energy had a search for lower electronic states. rev-vdW-DF2's also tested for a magnet, and the other methods have spin only where it found one. Free molecules and solids were relaxed in rev-vdW-DF2 too, in cells and meshes of their own, and each method has one cutoff for them and the slab. Atoms count as bonded within 1.22 times the sum of their covalent radii plus 0.1 Å, and hollows of different stacking aren't told apart. Wavenumbers are with the slab held still, so by the reduced mass the stretch of a bond to one of its atoms is too low, by up to about half where that atom is much the lighter.", "search": "The learned potential PET-MAD relaxed 112 starts, which were made by docking it at random sites. It then tried 64 changes to the lowest. Another learned potential relaxed 144 more starts. DFT relaxed 5 of the proposed structures.", "known_errors": ["Against 9 binding energies of H, O and small molecules on Ru, Rh and Ir, derived from measurements, the mean absolute error was 0.33 eV (29% of the mean size) in rev-vdW-DF2, 0.49 (43%) in r²SCAN+rVV10, 0.33 (29%) in optB88-vdW and 0.29 (25%) in RPBE. In rev-vdW-DF2, all of them were too strong. RPBE's error is mostly that of NH₃ and two alkanes, which it binds too weakly or not at all. In rev-vdW-DF2, 7 differences between them of over 0.2 eV (0.61 on average) were 25% off, and 100% had the right sign. So rev-vdW-DF2 missed our pass mark (0.2 eV and 25%, with differences under 50% off and 85% right in sign). Trends between faces are barely tested. No measured case had a halogen, a precursor or a large ligand, or was on Mo or a compound.", "A random 75 early fragments were searched again, about three times as hard and from another seed. In rev-vdW-DF2 that found a state over 0.1 eV lower (3% of a mean formation energy) in 6 of them, by at most 0.8 eV. The larger ones among them had had about 50 to 65 starts on PET-MAD, where later ones have 112."], "first_starts_that_became_something_else_on_PET-MAD": {"cyclo[CCH2CH]*": 1}, "formation_energy_eV": {"reaction": "3 CH4(g) → CH2CHC* + 4.5 H2(g)", "rev-vdW-DF2": 3.35, "r²SCAN+rVV10": 3.76, "optB88-vdW": 3.26, "RPBE": 4.35, "range": "1.09 eV, 30% of their mean size (0.50 eV without RPBE)", "signs": "agree"}, "in_rev-vdW-DF2": {"bonded": "C to 2 Al and 1 Sc; C to 1 Sc; C to 1 Al and 1 Sc", "bonds_to_the_slab_Å": {"C1–Al(s)": [1.98, 2.04], "C1–Sc(s)": [2.29], "C2–Sc(s)": [2.37], "C4–Al(s)": [2.27], "C4–Sc(s)": [2.61]}, "own_bonds_Å": {"C1–C2": 1.38, "C2–H3": 1.1, "C2–C4": 1.47, "C4–H5": 1.11, "C4–H6": 1.1}, "bader_charge_e": -2.13, "bader_charges_e": {"C1": -1.5, "C2": -0.12, "H3": 0.03, "C4": -0.57, "H5": 0.02, "H6": 0.02}, "work_function_eV": {"clean": 4.43, "with_it": 4.28}, "d_band_centre_of_the_bonded_atoms_when_clean_eV": 1.95, "largest_move_of_a_slab_atom_Å": 0.22, "wavenumbers_cm-1": "148 219 287 304 366 416 549 661 786 941 986 1103 1217 1377 1395 2866 2956 3010", "poses_and_their_eV_above_it_on_the_structures_mesh": [["C to 2 Al and 1 Sc; C to 1 Sc; C to 1 Al and 1 Sc", 0.0], ["C to 2 Al and 1 Sc; C to 1 Sc; C to 1 Al and 1 Sc", 0.02], ["C to 2 Al and 1 Sc; C to 1 Sc (×2)", 0.07], ["C to 2 Al and 1 Sc; C to 1 Al and 1 Sc", 0.16], ["C to 2 Al and 1 Sc; C to 1 Al; C to 1 Al and 1 Sc", 0.3]], "structure_Å": "C1 0.00 0.00 1.20; C2 0.74 -0.80 2.06; H3 1.47 -0.37 2.76; C4 0.71 -2.26 1.94; H5 -0.31 -2.66 2.14; H6 1.44 -2.80 2.57; Sc(s) 1.59 -0.96 -0.14; Al(s) -1.39 -0.83 -0.05; Al(s) 0.15 1.70 0.20; Al(s) 0.18 -3.43 0.07"}, "run_times": ["a search for a fragment's poses with the learned potential PET-MAD (70 atoms): 553 s on 16 vCPUs (AMD EPYC).", "relaxations with a learned potential, and not DFT (70 atoms): 13 s on one shared H100.", "rev-vdW-DF2 relaxation of a slab, 6 runs (64 to 70 atoms): 17 to 63 s each on 16 vCPUs (AMD EPYC).", "rev-vdW-DF2 single point on a slab, with a search for lower electronic states, 3 runs (64 to 70 atoms): 12 to 190 s each on 16 vCPUs (AMD EPYC).", "r²SCAN+rVV10 single point on a slab, with a search for lower electronic states, 2 runs (64 to 70 atoms): 69 to 95 s each on 16 vCPUs (AMD EPYC).", "optB88-vdW single point on a slab, with a search for lower electronic states, 2 runs (64 to 70 atoms): 29 to 53 s each on 16 vCPUs (AMD EPYC).", "RPBE single point on a slab, with a search for lower electronic states, 2 runs (64 to 70 atoms): 25 to 37 s each on 16 vCPUs (AMD EPYC).", "rev-vdW-DF2 force constants of an adsorbate by finite differences in the DFT code (70 atoms): 401 s on 16 vCPUs (AMD EPYC)."]}